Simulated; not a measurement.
{"formula": "Sc8Ge3PSe4", "space_group": "R-3m", "property": "plasma frequency and Fermi velocity", "method": {"name": "r²SCAN", "program": "The DFT code and BoltzTraP2 26.3.1", "known_error": "In our tests on 28 metals, its plasma frequencies missed the measured ones by 13% in the median and were mostly too high, most of all in the magnets Fe and FeSn, at 1.7 and 2.6 times the measured."}, "notes": ["BoltzTraP2 interpolated the bands from 85 irreducible k-points. The sums over the Fermi surface are at 300 K, without spin–orbit coupling. The plasma frequency is Drude's, unscreened. All electrons are taken to have one mean free path λ, which isn't calculated. Correlations that make electrons heavier are left out."], "values": {"plasma_frequency_eV": 2.93, "rms_fermi_velocity_1e5_m_per_s": 6.02, "resistivity_times_mean_free_path_1e-16_ohm_m2": 35.1, "lowest_plasma_frequency_eV": 2.85, "highest_plasma_frequency_eV": 2.97, "resistivity_times_mean_free_path_along_best_axis_1e-16_ohm_m2": 34.1, "resistivity_times_mean_free_path_along_worst_axis_1e-16_ohm_m2": 37.5}, "structure": {"cell": {"a": 7.72, "c": 19.125}, "sites": [["Sc", "6c", 0, 0, 0.2459], ["Sc", "18h", 0.166, 0.834, 0.5775], ["Ge", "9d", 0.5, 0, 0.5], ["P", "3b", 0, 0, 0.5], ["Se", "3a", 0, 0, 0], ["Se", "9e", 0.5, 0, 0]], "relaxed_in": "r²SCAN", "starting_structure": "a calculated one from the Alexandria database"}, "ground_state": {"method": "r²SCAN", "program": "dft", "energy_above_hull_meV_per_atom": 0, "magnetic_order": "none"}, "notes_on_the_results": {"notes": ["The plasma frequency is 2.97 eV in the ab plane and 2.85 along c, with a root mean square of 2.93. On their own k-mesh, these sums have 0.19 states per eV and atom at the Fermi level.", "The resistivity times λ is 34.1 × 10⁻¹⁶ Ω m² in the ab plane and 37.5 along c, with a harmonic mean of 35.1."]}, "run_times": {"this_property": ["r²SCAN single point with band energies, 3 runs (16 atoms, 5×5×5 k-mesh): from 9 s (bands at 32 k-points) to 29 s (bands at 320 k-points) on 16 vCPUs (AMD EPYC), summing to 53 s.", "BoltzTraP2, band interpolation and Boltzmann transport, 2 runs (16 atoms): 4 s (5 bands, 32 irreducible k-points) and 4 s (6 bands, 85 irreducible k-points) on 4 vCPUs (AMD EPYC).", "Together these used 15 vCPU-minutes."]}}